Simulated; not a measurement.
{"formula": "CeEuNi2Sn4", "space_group": "Amm2", "property": "electric field gradients and quadrupole couplings", "method": {"name": "r²SCAN", "program": "our DFT code", "known_error": "In our tests on 74 crystals, none a known magnet or with a U, 83 quadrupole couplings lay typically 10% from the measured ones, but small ones can be far off, and in four salts with nearly degenerate d orbitals Fe's Mössbauer splittings were mostly 1.6 to 3 times too large."}, "notes": ["The gradients are for atoms at rest. Vzz is the tensor's principal value of largest size. A coupling is the size of eQVzz/h, for the isotope's tabulated quadrupole moment Q (Stone, IAEA, INDC(NDS)-0833, 2021). A site's number counts its element's sites in the structure's order.", "Spin–orbit coupling is left out, which can move the gradients at and beside Ce, Eu and Sn. In our tests it moved some heavy elements' by next to nothing, and Bi's in Bi₂Se₃ by over half.", "We haven't compared a gradient at Eu with measurement, so the known error doesn't cover it.", "The gradients are those of the magnetic state, whose order, uneven filling of the orbitals or slight distortion can give a site a gradient or an asymmetry that the structure's symmetry forbids. Where it makes a site's atoms differ, the largest is given. An NQR line leaves out the hyperfine field of that order, which would split it.", "The remaining notes are on the crystal's structure and ground state.", "r²SCAN leaves the 4f electron of trivalent Ce at the Fermi level, which can make an insulator a metal. A partly filled 4f shell has several states in r²SCAN, and a calculation can end in one that is up to 0.1 eV per atom above the lowest. r²SCAN puts Eu's filled 4f levels too high, which narrows the gap of a compound of divalent Eu or closes it, and its volume can be 5% too small.", "r²SCAN can give a metal moments that are too large, or that the real one lacks, and can choose the wrong order."], "caution": "Some of these results are doubtful; see the notes after them.", "values": {"sites": {"Ce": {"Vzz_1e21_V_per_m2": null}, "Eu": {"Vzz_1e21_V_per_m2": 5.23, "asymmetry": 0.29, "Vzz_axis": "along c", "isotope": "151Eu", "quadrupole_coupling_size_MHz": 114, "highest_NQR_line_MHz": 33.7}, "Ni1": {"Vzz_1e21_V_per_m2": -1.32, "asymmetry": 0.1, "isotope": "61Ni", "quadrupole_coupling_size_MHz": 5.18, "highest_NQR_line_MHz": 2.59}, "Ni2": {"Vzz_1e21_V_per_m2": -1.5, "asymmetry": 0.04, "isotope": "61Ni", "quadrupole_coupling_size_MHz": 5.88, "highest_NQR_line_MHz": 2.94}, "Sn1": {"Vzz_1e21_V_per_m2": -13.3, "asymmetry": 0.17}, "Sn2": {"Vzz_1e21_V_per_m2": 9.27, "asymmetry": 0.09}, "Sn3": {"Vzz_1e21_V_per_m2": 9.3, "asymmetry": 0.23}, "Sn4": {"Vzz_1e21_V_per_m2": -13.5, "asymmetry": 0.25}}}, "structure": {"cell": {"a": 4.508, "b": 4.496, "c": 18.344}, "sites": [["Ce", "2a", 0, 0, 0], ["Eu", "2b", 0.5, 0, 0.2209], ["Ni", "2a", 0, 0, 0.7943], ["Ni", "2b", 0.5, 0, 0.431], ["Sn", "2a", 0, 0, 0.3619], ["Sn", "2a", 0, 0, 0.6592], ["Sn", "2b", 0.5, 0, 0.5653], ["Sn", "2b", 0.5, 0, 0.861]], "relaxed_in": "r²SCAN", "starting_structure": "a calculated one from the Open Quantum Materials Database"}, "ground_state": {"method": "r²SCAN", "program": "our DFT code", "energy_above_hull_meV_per_atom": 1, "magnetic_order": "antiferromagnetic", "kind_of_order_is_decided_in_this_method": false}, "notes_on_the_results": {"notes": ["In 10²¹ V/m², Vzz comes out as +3.67 (asymmetry 0.85) at Ce. That isn't given as a value, since the f shell may be partly filled, and this calculation can't be relied on for which of its orbitals are filled.", "The gradient at Ni1 and Ni2 is less sure than the known error says. In our repeats of gradients over 0.3 × 10²¹ V/m² that passed our other checks, our DFT code's and VASP's sizes differed by over a quarter at 17 of 48 sites of Ni and 12 of 44 of Ir, against 4% of all others.", "At Ni1, Ni2, Sn1, Sn2, Sn3 and Sn4, a coarser mesh of k-points may change the gradient by up to a quarter, or by 0.04 × 10²¹ V/m² where it is small.", "Where the asymmetry is near 1, Vzz's sign and axis say little.", "The remaining notes are on the crystal's structure and ground state.", "The magnetic order is undecided, since the lowest states are too close to rank with confidence."]}, "run_times": {"this_property": ["Our DFT code, r²SCAN single point with electric field gradients, with its SCF unconverged, 4 runs (16 atoms, spin-polarised): from 12 min (240 k-points) to 2.2 h (540 k-points) on 16 vCPUs (AMD EPYC), summing to 3.6 h.", "Our DFT code, r²SCAN single point with electric field gradients, 2 runs (16 atoms, spin-polarised): 38 min (240 k-points) and 3.7 h (540 k-points) on 32 vCPUs.", "Together these used 197 vCPU-hours."]}}